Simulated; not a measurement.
{"formula": "Pt9Ga3B4", "space_group": "P-62c", "property": "optical response and colour of a metal", "method": {"name": "r²SCAN", "program": "dft", "known_error": "In our tests on 21 metals, its reflectance near 633 nm missed the measured one by 4 percentage points in the median, but by 19 to 28 in copper, TiN and AuAl₂, and in an earlier test by 38 in VN."}, "notes": ["The spectrum is that of independent particles, without local fields or spin–orbit coupling. The free electrons' damping isn't calculated, but taken as 0.1 eV. The transitions between bands are smeared by 0.1 eV, and their lifetimes, which would smooth peaks and dips, are left out.", "A reflectance is a flat surface's at normal incidence, and the colour is that of its mirror reflection in daylight. They and ε are means over polarisations. The film is free-standing and has that mean ε, and the sunlight is AM1.5G. The sphere is far smaller than the wavelength, and a value for a range is a mean over photon energy. The dip is the lowest clear local minimum from 390 to 750 nm, and its place is only rough.", "The lowest plasmon is taken as the first energy at which ε₁ rises through zero with an ε₂ under 2, or under 5 if that zero is sharp. The strongest peak of energy loss can lie far higher. Over 8 eV ε₁ often grazes zero, so the plasmon can be many eV wide, and another zero could have counted. Its energy hasn't been tested against measurement."], "values": {"unscreened_plasma_energy_of_free_electrons_eV": 3.76, "least_unscreened_plasma_energy_over_polarisations_eV": 2.52, "polarisation_of_plasmon_and_onset": "along c", "lowest_plasmon_eV": 20.89, "interband_onset_eV": null, "reflectance_percent": {"450 nm": 47, "550 nm": 50, "633 nm": 47, "650 nm": 47}, "permittivity_at_633_nm": {"ε1": 7.3, "ε2": 18}, "dip_in_reflectance": {"wavelength_nm": 670, "reflectance_percent": 46}, "interband_ε2": {"0.5 eV": 42, "0.75 eV": 33, "1 eV": 31, "1.25 eV": 32, "1.5 eV": 21, "2 eV": 18, "3 eV": 14, "5 eV": 11}, "colour_CIELAB": {"L*": 76, "a*": -3, "b*": 2, "C*": 4}, "sunlight_absorbed_by_an_opaque_piece_percent": 46, "daylight_through_a_10_nm_film_percent": 23, "width_of_hyperbolic_range_eV": 0.0, "absorption_of_a_small_sphere_in_water_um2_per_um3": {"400 to 700 nm": 13, "700 to 1350 nm": 5.5}, "mean_interband_ε2_from_800_to_2500_nm": 31}, "structure": {"cell": {"a": 8.729, "c": 6.54}, "sites": [["Pt", "6h", 0.1852, 0.0073, 0.25], ["Pt", "12i", 0.1847, 0.7252, 0.0223], ["Ga", "6h", 0.4929, 0.0574, 0.25], ["B", "2c", "1/3", "2/3", 0.25], ["B", "6g", 0.8199, 0, 0]], "relaxed_in": "r²SCAN", "starting_structure": "a measured one from the Crystallography Open Database"}, "ground_state": {"method": "r²SCAN", "program": "dft", "energy_above_hull_meV_per_atom": 0, "magnetic_order": "none"}, "notes_on_the_results": {"notes": ["The free electrons' plasma energy is 3.76 eV (2.5 across c and 5.4 along c). The plasmon is given for light polarised along c, where the crystal conducts best. That polarisation's ε₁ first rises through zero at 1.77 eV, but with an ε₂ of 14 that is too damped to count as a plasmon. The lowest zero that is sharp, or has little loss, is the plasmon at 20.89 eV.", "For light polarised along c, the ε₂ of the transitions between bands is already over 1 at 0.3 eV, the lowest energy that is looked at, so no onset is given. A clear window, in which it stays under 1 just above the plasmon, is looked for only where the plasmon lies under 5 eV.", "At 633 nm, depending on the polarisation, it reflects 48% across c and 46% along c, a contrast of 3 points by the unrounded values.", "The absorption of a small sphere of it in water has no strong, clear peak between 0.5 and 5 eV, but rises to 44 μm² per μm³ by 5 eV. The sphere's plasmon needs ε₁ near −3.5 and a small ε₂.", "From 0.55 eV to 1.76 eV, ε₁ is negative for one polarisation and positive for another, and that is the widest of several such stretches. But to count as hyperbolic it has to be larger in size than ε₂ in both, and no such range is 0.05 eV wide. Within that stretch it comes nearest at 0.96 eV, where ε is 12 + 32i across c and −14 + 32i along c."]}, "run_times": {"this_property": ["r²SCAN single point with independent-particle optics (32 atoms, 175 k-points, 224 empty bands): 3.0 h on 16 vCPUs (AMD EPYC)."]}}